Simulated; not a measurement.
{"formula": "Mg4Mn5Te3O18", "space_group": "C2/c", "property": "refractive index and optical absorption", "method": {"name": "r²SCAN+U by independent particles, moved to HSE06's gap, without excitons, local fields, phonons or spin–orbit coupling", "program": "dft", "known_error": "We have no test on magnets, and in our tests on 54 other crystals with direct gaps over 1.2 eV, it missed the refractive index measured below the gap by 3% on average."}, "notes": ["In a magnet one shift for all transitions is crude, and those within an ion's own shell, which colour many such crystals, are missing. If p, d or f levels of Te form a band edge, spin–orbit coupling mixes them, which can brighten a weak or forbidden transition, though not one that parity forbids, and can shrink the spread between polarisations.", "The onsets share the error of HSE06's gap. In our tests on eight chalcogenides of divalent manganese, HSE06 missed the measured gap by 0.3 eV on average, and was about 1 eV too narrow in the one oxide.", "The remaining notes are on the crystal's structure and ground state.", "In our tests on oxides of divalent Mn or Ni, the gap in r²SCAN with a U was mostly too narrow, by up to 1.8 eV.", "r²SCAN+U can choose the wrong magnetic order, or give one to a crystal that really has none."], "structure": {"cell": {"a": 15.186, "b": 8.923, "c": 10.546, "beta": 92.18}, "sites": [["Mg", "8f", 0.0262, 0.3496, 0.0526], ["Mg", "8f", 0.2038, 0.143, 0.9269], ["Mn", "4e", 0, 0.801, 0.25], ["Mn", "8f", 0.1409, 0.14, 0.2533], ["Mn", "8f", 0.1605, 0.2656, 0.5581], ["Te", "4a", 0, 0, 0], ["Te", "8f", 0.1631, 0.4994, 0.8063], ["O", "8f", 0.0651, 0.1619, 0.4244], ["O", "8f", 0.0723, 0.0281, 0.6509], ["O", "8f", 0.0754, 0.1602, 0.9435], ["O", "8f", 0.0758, 0.4945, 0.4344], ["O", "8f", 0.1033, 0.3418, 0.7162], ["O", "8f", 0.1043, 0.3515, 0.2022], ["O", "8f", 0.2223, 0.3383, 0.3934], ["O", "8f", 0.2366, 0.3547, 0.9016], ["O", "8f", 0.2537, 0.4877, 0.6806]], "relaxed_in": "r²SCAN+U (U = 1.7 eV on Mn)", "starting_structure": "a calculated one from the Materials Project"}, "values": {"refractive_index_at_long_wavelengths": 1.86, "electronic_permittivity": 3.46, "refractive_index_at_589_nm": 1.9, "refractive_index_at_589_nm_by_polarisation": {"at 24° from c": 1.89, "at 26° from a": 1.9, "along b": 1.92}, "birefringence_at_long_wavelengths": 0.022, "birefringence_at_589_nm": 0.028, "abbe_number": null, "onset_of_direct_absorption_at_1_per_μm_eV": 3.34, "onset_above_band_gap_eV": 0.72, "onset_of_direct_absorption_at_10_per_μm_eV": 4.78, "direct_absorption_at_589_nm_per_μm": 0, "efficiency_of_an_ideal_solar_cell_0.5_μm_thick_by_direct_absorption_percent": 3.4}, "ground_state": {"method": "r²SCAN+U", "program": "dft", "energy_above_hull_meV_per_atom": 44, "magnetic_order": "antiferromagnetic"}, "notes_on_the_results": {"notes": ["Every transition is moved up by 0.93 eV, which makes the least direct gap 2.62 eV, as in HSE06. That is also its band gap.", "The transition across r²SCAN+U's least direct gap, at Γ, is weak: its Kane energy 2|p|²/m is 0.06 eV, as a mean over polarisations. The first transition at that point whose mean Kane energy is 1 eV or more lies 2.88 eV higher.", "Direct absorption that is under 1 per μm, but can still matter in a thick piece, begins at the least direct gap of 2.62 eV.", "Some polarisation reaches 1 per μm at 3.14 eV, and at 3.77 eV all of them do, a spread of 0.63 eV. The first polarisation lies along b and the last at 12° from c, 90° apart.", "Up to 10 eV, the mean ε₂, smoothed by 0.1 eV, has a peak of 0.73 at 4.8 eV.", "The mean index rises by 0.0351 from 656 to 486 nm, for an Abbe number of 25.6, which doesn't count, since the crystal absorbs at or near those wavelengths.", "Sunlight (AM1.5G) offers 4.8 mA/cm² above the band gap of 2.62 eV, of which a film 500 nm thick on a mirror, with no reflection at its front, absorbs 1.6. With only the radiative loss of a perfect absorber with that gap, a film's efficiency would be 3.4%."]}, "run_times": {"this_property": ["HSE06 single point with band energies (60 atoms, 9 k-points, bands at 6 k-points, spin-polarised): 2.7 min on 32 vCPUs (Intel Xeon).", "r²SCAN+U single point with independent-particle optics (60 atoms, 60 k-points, 30-point k-mesh for the optics, 482 bands, k·p interpolation between the k-points, spin-polarised): 5.2 min on 16 vCPUs (AMD EPYC).", "r²SCAN+U single point with independent-particle optics (60 atoms, 60 k-points, 1 k-point for the optics, 131 empty bands, spin-polarised): 5.9 min on 16 vCPUs (AMD EPYC).", "Together these used 4.4 vCPU-hours."]}}